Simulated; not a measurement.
{"formula": "Pd8Al2Se", "space_group": "C2/m", "property": "orbital make-up of the electronic states", "method": {"name": "r²SCAN, with Löwdin's projections of the states", "program": "our DFT code", "known_error": "In our tests on 61 crystals, our DFT code and VASP agreed within 0.05 eV on a centre and 1 point on a share nine times in ten, but another choice of orbitals often changes a share by 10 to 60% of itself, and typically moves a centre by 0.1 eV, or by 0.3 for an early metal's d and 0.7 for a metal's p."}, "notes": ["Our DFT code projects the states on free atoms' orbitals, made orthogonal by Löwdin's method, and our own script averages over energy, so counts and shares are approximate.", "A shell's centre is the mean energy of the middle 80% of its filled states, over all its element's atoms, and its marks are the means around their 10% and 90% points. Its count includes its share of the bonds, so a formally empty shell has one too.", "Energies are from the Fermi level, and states are counted down to −12 eV, or −17 for Al 3p and Se 4p. A shell may have gaps between its marks, so its centre is a mean and needn't be a level. Weight in a distant band can pull a mark far out, and the centre too.", "Densities of states are of both spins, and are converged to about 5%, except beside narrow peaks and in dips. Those at the Fermi level are averaged over about 0.1 eV, so beside a steep edge they take in its tail.", "The rest of the states lies in shells that aren't named, such as most elements' outer s, or in no orbital, as between the atoms. Most metals' empty p shells aren't projected on, so their neighbours' counts and shares take in part of that weight.", "These states are calculated without spin–orbit coupling, which would split Se 4p."], "values": {"filled_shells": {"Pd 4d": {"electrons_per_atom": 9.3, "centre_eV": -2.91, "lower_mark_eV": -5.0, "upper_mark_eV": -1.2}, "Al 3p": {"electrons_per_atom": 2.0, "centre_eV": -3.89, "lower_mark_eV": -5.9, "upper_mark_eV": -0.9}, "Se 4p": {"electrons_per_atom": 4.2, "centre_eV": -5.56, "lower_mark_eV": -7.0, "upper_mark_eV": -1.1}}, "states_at_the_fermi_level_per_eV_per_atom": 0.39, "mean_states_per_eV_per_atom_in_ranges_from_the_fermi_level": {"−1.5 to 0 eV": 0.92, "−0.3 to 0 eV": 0.37, "0 to 0.3 eV": 0.4, "0 to 1.5 eV": 0.3}, "shares_at_the_fermi_level_percent": {"Pd 4d": 54, "Al 3p": 16, "Se 4p": 11, "the rest": 18}, "states_at_the_fermi_level_per_eV_per_atom_of_its_element": {"Pd 4d": 0.29, "Al 3p": 0.35, "Se 4p": 0.48}}, "structure": {"cell": {"a": 14.902, "b": 4.113, "c": 5.731, "beta": 107.63}, "sites": [["Pd", "4i", 0.0975, 0, 0.4529], ["Pd", "4i", 0.1634, 0, 0.9578], ["Pd", "4i", 0.2952, 0, 0.7001], ["Pd", "4i", 0.4724, 0, 0.2379], ["Al", "4i", 0.3153, 0, 0.2958], ["Se", "2a", 0, 0, 0]], "relaxed_in": "r²SCAN", "starting_structure": "a calculated one from the Alexandria database"}, "ground_state": {"method": "r²SCAN", "program": "our DFT code", "energy_above_hull_meV_per_atom": 28, "magnetic_order": "none"}, "notes_on_the_results": {"notes": ["Within 1.5 eV of the Fermi level the density of states, per eV and atom and averaged over about 0.1 eV, is highest (1.86) at −1.25 eV. Within 1.5 eV of the Fermi level it is lowest (0.22) at the upper end of that range.", "The remaining notes are on the crystal's structure and ground state.", "Another structure of this formula, one built by analogy with a form of Pd₈In₂Se, in space group P4/mmm, lies 16 meV per atom below the crystal."]}, "run_times": {"this_property": ["Our DFT code, r²SCAN single point with density of states (11 atoms, 567 k-points, 3,468-point k-mesh for the density of states): 96 s on 16 vCPUs (Intel Xeon)."]}}